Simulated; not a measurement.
{"formula": "C6H12N2O7Te", "space_group": "P-1", "property": "effective masses", "method": {"name": "r²SCAN+rVV10 without spin–orbit coupling or phonons, as the bare bands' conductivity masses, averaged over each edge's carriers at 300 K", "program": "The DFT code and BoltzTraP2 26.3.1"}, "notes": ["A carrier's mass is the harmonic mean over directions.", "The distance to the next band is the least at one k-point, among the states within 0.1 eV of the edge.", "Values are capped at 50 mₑ. A heavier mass is only rough, and the interpolation's noise can make it far too light.", "Coordinates of k are in the reciprocal axes of the conventional cell.", "The remaining notes are on the crystal's structure and ground state.", "In a crystal of molecules, the gap in r²SCAN+rVV10 was typically 35 to 45% narrower than by G₀W₀ in our tests."], "caution": "Some of these results are doubtful; see the notes after them.", "structure": {"cell": {"a": 6.999, "b": 7.384, "c": 10.518, "alpha": 70.26, "beta": 79.05, "gamma": 89.94}, "sites": [["C", "2i", 0.0522, 0.2431, 0.3615], ["C", "2i", 0.0602, 0.2734, 0.4841], ["C", "2i", 0.1089, 0.7694, 0.4139], ["C", "2i", 0.2478, 0.354, 0.4963], ["C", "2i", 0.2758, 0.8482, 0.5679], ["C", "2i", 0.2798, 0.8306, 0.4404], ["H", "2i", 0.0547, 0.4402, 0.8779], ["H", "2i", 0.0966, 0.8554, 0.7993], ["H", "2i", 0.1103, 0.7523, 0.3155], ["H", "2i", 0.1399, 0.0245, 0.0723], ["H", "2i", 0.1823, 0.2657, 0.2816], ["H", "2i", 0.1644, 0.3013, 0.7051], ["H", "2i", 0.3569, 0.4776, 0.9252], ["H", "2i", 0.3942, 0.4206, 0.6238], ["H", "2i", 0.3735, 0.548, 0.2139], ["H", "2i", 0.4054, 0.888, 0.5975], ["H", "2i", 0.4134, 0.8632, 0.3631], ["H", "2i", 0.4379, 0.0719, 0.1138], ["O", "2i", 0.0351, 0.6304, 0.154], ["O", "2i", 0.0747, 0.8832, 0.8915], ["O", "2i", 0.2296, 0.5346, 0.9387], ["O", "2i", 0.2633, 0.9579, 0.0727], ["O", "2i", 0.3772, 0.4266, 0.3905], ["O", "2i", 0.433, 0.6213, 0.1172], ["O", "2i", 0.4722, 0.8537, 0.8571], ["N", "2i", 0.1114, 0.8167, 0.6631], ["N", "2i", 0.2726, 0.3477, 0.62], ["Te", "2i", 0.2512, 0.7485, 0.0029]], "relaxed_in": "r²SCAN+rVV10", "starting_structure": "a measured one from the Crystallography Open Database"}, "values": {"electron_mass_mₑ": 1.9, "electron_masses_by_direction_mₑ": {"at 15° from a": 1.1, "at 15° from b": 1.6, "normal to the ab plane": "over 50"}, "electron_density_of_states_mass_mₑ": 2.9, "effective_density_of_conduction_states_at_300_K_per_cm3": 1.2e+20, "conduction_bottom_at": "zone-boundary point k = (0, 0.5, 0)", "distance_to_the_next_conduction_band_eV": 0.69, "hole_mass_mₑ": 4.5, "hole_masses_by_direction_mₑ": {"at 21° from a": 2.2, "at 21° from b": 6.3, "at 9° from the normal to the ab plane": 18}, "hole_density_of_states_mass_mₑ": 4.6, "effective_density_of_valence_states_at_300_K_per_cm3": 2.5e+20, "valence_top_at": "zone-boundary point k = (0, 0.5, 0.5)", "distance_to_the_next_valence_band_eV": 0.05}, "ground_state": {"method": "r²SCAN+rVV10", "program": "dft", "energy_above_hull_meV_per_atom": 204, "magnetic_order": "none"}, "notes_on_the_results": {"notes": ["The conduction band comes within 0.02 eV of its bottom at the zone-boundary point k = (0, 0.5, 0.5) too.", "Electrons, whose edge lies at the zone-boundary point k = (0, 0.5, 0): 1.09 mₑ at 15° from a, 1.58 at 15° from b and 250 normal to the ab plane, with a harmonic mean of 1.93. Their band comes within 0.02 eV of that edge at the zone-boundary point k = (0, 0.5, 0.5), where the gap counts as direct. Their density-of-states mass, with all bands and valleys, is 2.86 mₑ. At the edge's own wavevector, the next band lies 0.98 eV higher. Among the states within 0.1 eV of the edge, that vertical distance falls to about 0.69 eV.", "HSE06 puts the valence top at zone-boundary point k = (0, 0.5, 0), so the holes' masses may differ from these."], "on_the_method": {"known_error": "We have no test on crystals of molecules or on bands as narrow as its holes', whose masses depend strongly on the functional, and whose real carriers often hop as small polarons."}}, "run_times": {"this_property": ["r²SCAN+rVV10 single point with band energies, 5 runs (56 atoms, 24 k-points): from 23 s (bands at 61 k-points) to 44 s (bands at 268 k-points) on 16 vCPUs, summing to 2.8 min.", "BoltzTraP2, band interpolation and Boltzmann transport (56 atoms, 5 bands, 567 irreducible k-points): 7 s on 4 vCPUs (AMD EPYC).", "Together these used 45 vCPU-minutes."]}}